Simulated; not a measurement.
{"film": "amorphous La₂O₃", "guest": "Al", "method": "Plane-wave PAW DFT in our DFT code, at Γ, in fixed periodic cells with one added atom of the guest. Many starts were proposed by a learned potential, and r²SCAN found every structure here, with a cutoff of 330 eV, coarse grids and a held total spin. Energies are single points at those structures, with a free spin and the program's search for lower electronic states, in r²SCAN, r²SCAN+rVV10 and PBEsol at 570 eV, and in HSE06 and DD-PBE0 at 510 eV. (The cutoffs are smooth, and the program's warnings quote their upper ends, 10% higher.) Another method may prefer another site, spin or path than r²SCAN's. DD-PBE0 is PBE0 with 1/ε∞ of exact exchange, here 0.24. A full shell with a wide gap was tested for a magnetic state only in r²SCAN. There is no spin–orbit coupling, and no thermal or zero-point term. A cell's highest filled and lowest empty Kohn–Sham levels are given where they lie at the guest, shifted for its images, which can put them outside the gap.", "cells": "The film is modelled by 6 periodic cells, with no surface, which were chosen from 9 for a low energy and a wide gap. First the learned potential PET-MAD-S 1.6 quenched them from the melt at a median rate of about 400 K/ps, with springs to keep hot anions from pairing. r²SCAN, in an earlier build of our DFT code, then aged each by keeping whichever of over 100 local disturbances lowered it, and r²SCAN+rVV10 relaxed it to zero stress. This record uses 1 of them. Cell 2 is left out, as its film partly crystallised during the searches. Cell 3 is left out, as its film partly crystallised during the searches.", "check_against_measurements": "We found no measured energy of solution or charge level to check these against. Ten ions' bonds in silica, two silicate glasses and As₂Se₃ were a mean of 3.7% from those in X-ray absorption, and mostly too long, which missed our mark of 3%. The measured ions have compensating charges nearby, which these lack, and six are in a glass of another composition.", "known_errors": "Cells scatter by a median 0.14 eV, and in 10 trials another seed's first search moved the stablest energy by a mean of 0.15 eV (each about 6% of a typical one), and at worst by 0.65 eV. In cells four times as large, 9 energies at charge +1 moved by a mean of 0.02 eV (about 1%), 16 at +2 by 0.10 eV (2%), and 10 at higher charges by 0.25 eV (5%), and at worst by 0.53 eV. About a tenth of charged sites have a potential that is centred away from the guest, and can be further off. VASP's r²SCAN, at the same structures, differed from 21 energies of solution by a mean of 0.04 eV (1.5%). A search twice as hard found a site over 0.1 eV lower for 16 of 81 charges, and ended that much higher for 3. Real films have rarer and deeper sites, and other defects, than a few small cells do, and their density may differ.", "film_alone": {"atoms_in_a_cell": {"La": 42, "O": 63}, "density_g_per_cm3": 6.28, "r²SCAN_permittivity_at_Γ_as_a_median_of_three_cells": {"static": 26.45, "optical": 4.24}, "gap_at_Γ_eV": {"r²SCAN": 3.87, "r²SCAN+rVV10": 3.78, "PBEsol": 3.37, "HSE06": 4.91, "DD-PBE0": 5.56}}, "definitions": "An energy of solution is that of moving one atom from its own crystal (fcc Al, relaxed in each semilocal method on a dense mesh), or from the vacuum, to the lowest site found in a cell. Any electrons go to or from the middle of that method's gap. A real contact sets another Fermi level, and each eV higher adds the charge × 1 eV, so a negative energy needn't mean that the metal dissolves. A charge is the whole cell's, and needn't be the guest's oxidation state. Its images are corrected by Kumagai and Oba's scheme. Charges from 0 to +3 were tried. A learned potential relaxed over 100 starts in a cell, in its voids and its bonds, and at each charge r²SCAN relaxed the lowest few and some others. In cell 2 r²SCAN also started from low sites found there for Ga, Sc and Sn. In cell 3 r²SCAN also started from low sites found there for Ge, Sb and Sc. The guest replaces no atom, so a slow reaction with the film could end lower. A charge has values only if r²SCAN leaves no loose electron, hole or spin in the film in at least half of the cells, though the film's own bonds may take up or give a pair of electrons. A level under 0 or over the gap lies in a band. Two of the film's atoms count as bonded up to 0.33 Å over their covalent radii's sum, unless both are Si, Ge, B or P and they share two or more N, O or C neighbours. A bond is listed as broken or made only if their distance also changes by over 0.5 Å, and a metal's contacts with metals, Si or Ge aren't listed.", "stablest_charge_at_mid-gap": {"r²SCAN": "+3", "r²SCAN+rVV10": "+3", "PBEsol": "+3", "HSE06": "+3", "DD-PBE0": "+3"}, "its_mean_energy_of_solution_eV": {"from_its_crystal": {"r²SCAN": -4.47, "r²SCAN+rVV10": -4.69, "PBEsol": -4.12}, "from_the_free_atom": {"r²SCAN": -8.06, "r²SCAN+rVV10": -8.42, "PBEsol": -7.92, "HSE06": -8.46, "DD-PBE0": -8.46}}, "references'_moments_μB": {"the_free_atom": 1.0}, "methods_agree_on": {"the_sign_from_its_crystal": true, "the_sign_from_the_free_atom": true}, "by_charge": {"+3": {"mean_from_its_crystal_eV": {"r²SCAN": -4.47, "r²SCAN+rVV10": -4.69, "PBEsol": -4.12}, "mean_from_the_free_atom_eV": {"r²SCAN": -8.06, "r²SCAN+rVV10": -8.42, "PBEsol": -7.92, "HSE06": -8.46, "DD-PBE0": -8.46}, "r²SCAN_lowest_sites": {"cell 1": {"from_its_crystal_eV": -4.47, "charge_correction_in_that_eV": 0.34, "film's_bonds_changed": {"broken": {"La–O": 15}, "made": {"La–O": 12}}, "neighbours_Å": "O 1.75, O 1.76, O 1.77, O 1.79", "guest's_Bader_charge_e": 2.55, "cell's_moment_μB": 0, "atoms_within_3.6_Å_of_the_guest_xyz": "O 1.07 -1.27 0.55; O -1.69 -0.50 0.09; O 0.65 0.68 -1.50; O 0.19 1.45 1.03; La 1.80 0.03 2.62; La -1.62 2.62 -0.98; La -2.31 0.49 2.32; La 2.68 -1.26 -1.48; La 2.37 2.46 -0.60; La -0.49 -0.13 -3.46"}}}}, "charges_with_no_value": {"0": "In r²SCAN an electron lies in the film, away from the guest, in most or all of the cells.", "+1": "In r²SCAN an electron lies in the film, away from the guest, in most or all of the cells.", "+2": "In r²SCAN an electron lies in the film, away from the guest, in most or all of the cells."}, "run_times": ["the guest's starting places, by geometry alone: 5 s on 4 vCPUs (AMD EPYC).", "relaxations with a learned potential, and not DFT, 8 runs (106 atoms): 6 to 15 s each on one shared H100.", "relaxations at each charge, in r²SCAN at the searches' cutoff, in our DFT code (106 atoms): 2,387 s on 8 vCPUs (Intel Xeon).", "relaxations at each charge, in r²SCAN at the searches' cutoff, in our DFT code: 4 s on 4 vCPUs (Intel Xeon).", "single points in r²SCAN, then r²SCAN+rVV10, then PBEsol, with the search for lower states, in our DFT code, 2 runs (105 to 106 atoms): 85 to 179 s each on 8 vCPUs (AMD EPYC).", "single points in HSE06, then DD-PBE0, with the search for lower states, in our DFT code (105 atoms): 14 s on one H200.", "relaxations of the film with the guest taken out, in r²SCAN at the searches' cutoff, in our DFT code (105 atoms): 528 s on 4 vCPUs (Intel Xeon).", "single points in r²SCAN, with the search for lower states, in our DFT code (105 atoms): 138 s on 8 vCPUs (Intel Xeon).", "single points in HSE06, then DD-PBE0, with the search for lower states, in our DFT code (106 atoms): 16 s on one H100.", "the free atom in r²SCAN, in our DFT code (1 atoms): 227 s on 8 vCPUs (AMD EPYC).", "the free atom in r²SCAN+rVV10, in our DFT code (1 atoms): 298 s on 8 vCPUs (AMD EPYC).", "the free atom in PBEsol, in our DFT code (1 atoms): 52 s on 8 vCPUs (AMD EPYC).", "the free atom in HSE06, in our DFT code (1 atoms): 107 s on 8 vCPUs (AMD EPYC).", "the free atom in DD-PBE0, in our DFT code (1 atoms): 183 s on 8 vCPUs (AMD EPYC).", "the guest's own crystal, relaxed in r²SCAN, in our DFT code (1 atoms): 9 s on 8 vCPUs (AMD EPYC).", "the guest's own crystal, relaxed in r²SCAN+rVV10, in our DFT code (1 atoms): 8 s on 8 vCPUs (AMD EPYC).", "the guest's own crystal, relaxed in PBEsol, in our DFT code (1 atoms): 6 s on 8 vCPUs (AMD EPYC)."]}